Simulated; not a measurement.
{"formula": "CoPtZnAl", "space_group": "F-43m", "property": "Bader charges", "method": {"name": "r²SCAN, with Bader's analysis of the density", "program": "our DFT code", "known_error": "In our tests on over 100 crystals, our DFT code's and VASP's mean charges of an element differed by 0.01 e in the median, and by about 0.3 e at most, in perchlorates, where our DFT code's match a calculation with all the electrons."}, "notes": ["A Bader charge is not an oxidation state: in a salt it's usually smaller, and in an alloy it also counts how the atoms share the space.", "Our own script averages the atoms' charges, and gives any maximum of the density on a bond between two like atoms of a non-metal or metalloid to those atoms.", "Electrons between the atoms, as in an electride, count as an atom's unless the density has a maximum there.", "The values leave out spin–orbit coupling.", "The remaining notes are on the crystal's structure and ground state.", "r²SCAN puts the magnetic metals Cr, Fe and Co too low in energy beside many of their compounds, so one that has been made can seem unstable, most of all where that element is among its competing phases.", "r²SCAN can give a metal moments that are too large, or that the real one lacks, and can choose the wrong order."], "caution": "The crystal's structure or ground state is in some doubt; see the notes after the results.", "structure": {"cell": {"a": 5.948}, "sites": [["Co", "4a", 0, 0, 0], ["Pt", "4b", 0.5, 0.5, 0.5], ["Zn", "4c", 0.25, 0.25, 0.25], ["Al", "4d", 0.75, 0.75, 0.75]], "relaxed_in": "r²SCAN", "starting_structure": "a calculated one from the Open Quantum Materials Database"}, "values": {"mean_charges_e": {"Co": -0.3, "Pt": -2.17, "Zn": 0.44, "Al": 2.03}, "mean_basin_volumes_Å3": {"Co": 13.4, "Pt": 23.2, "Zn": 10.5, "Al": 5.4}}, "ground_state": {"method": "r²SCAN", "program": "our DFT code", "energy_above_hull_meV_per_atom": 14, "magnetic_order": "antiferromagnetic"}, "notes_on_the_results": {"notes": ["The remaining notes are on the crystal's structure and ground state.", "In its magnetic order, a distortion strains the crystal by up to 1.9%, which is averaged out in the structure that is given."]}, "run_times": {"this_property": ["Our DFT code, r²SCAN single point with Bader charges (16 atoms, 1,024 k-points, spin-polarised): 2.1 min on 16 vCPUs (AMD EPYC)."]}}